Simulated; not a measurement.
{"formula": "C7H12ClO6P", "space_group": "P-1", "property": "refractive index and optical absorption", "method": {"name": "r²SCAN+rVV10 by independent particles, moved to HSE06's gap, without excitons, local fields, phonons or spin–orbit coupling", "program": "dft", "known_error": "In our tests on three crystals of molecules or rare-gas atoms the refractive index was 6 to 9% too high, partly because their relaxed cells are denser than the measured ones."}, "notes": ["Local fields, which are strong in a molecule or a molecular ion, would lower the index most along its bonds, and can halve the birefringence, though they hardly changed a carbonate's.", "The onsets rest on HSE06's gap, which is too narrow in such crystals, and leave out excitons, which lower a real edge and so take back much of that error, or reverse it. In our two tests, that gap lay 0.3 and 0.4 eV above the measured edge of absorption.", "Coordinates of k are in the reciprocal axes of the conventional cell.", "The remaining notes are on the crystal's structure and ground state.", "In a crystal of molecules, the gap in r²SCAN+rVV10 was typically 35 to 45% narrower than by G₀W₀ in our tests."], "values": {"refractive_index_at_long_wavelengths": 1.68, "electronic_permittivity": 2.82, "refractive_index_at_589_nm": 1.7, "refractive_index_at_589_nm_by_polarisation": {"at 28° from a": 1.62, "at 28° from c": 1.71, "at 3° from b": 1.78}, "birefringence_at_long_wavelengths": 0.148, "birefringence_at_589_nm": 0.164, "abbe_number": 41, "onset_of_direct_absorption_at_1_per_μm_eV": 5.4, "onset_above_band_gap_eV": 0.1, "onset_of_direct_absorption_at_10_per_μm_eV": 5.5, "direct_absorption_at_589_nm_per_μm": 0, "efficiency_of_an_ideal_solar_cell_0.5_μm_thick_by_direct_absorption_percent": 0.0}, "structure": {"cell": {"a": 7.374, "b": 8.39, "c": 8.836, "alpha": 71.25, "beta": 80.5, "gamma": 70.86}, "sites": [["C", "2i", 0.073, 0.1861, 0.0514], ["C", "2i", 0.1516, 0.9836, 0.2978], ["C", "2i", 0.1487, 0.6862, 0.3542], ["C", "2i", 0.1891, 0.1201, 0.3295], ["C", "2i", 0.2574, 0.1073, 0.4782], ["C", "2i", 0.3501, 0.3708, 0.0743], ["C", "2i", 0.3623, 0.2657, 0.6086], ["H", "2i", 0.0355, 0.7342, 0.2721], ["H", "2i", 0.0766, 0.757, 0.9791], ["H", "2i", 0.1676, 0.1765, 0.9441], ["H", "2i", 0.1111, 0.5973, 0.4659], ["H", "2i", 0.2859, 0.6218, 0.3005], ["H", "2i", 0.2425, 0.5832, 0.7261], ["H", "2i", 0.2416, 0.3192, 0.6854], ["H", "2i", 0.316, 0.4843, 0.9689], ["H", "2i", 0.33, 0.7379, 0.6558], ["H", "2i", 0.4502, 0.3548, 0.5633], ["H", "2i", 0.4115, 0.4004, 0.163], ["H", "2i", 0.4452, 0.1347, 0.674], ["P", "2i", 0.1352, 0.309, 0.1647], ["O", "2i", 0.0178, 0.5295, 0.8122], ["O", "2i", 0.0939, 0.0081, 0.1554], ["O", "2i", 0.1711, 0.8294, 0.4003], ["O", "2i", 0.2835, 0.9809, 0.5979], ["O", "2i", 0.2898, 0.259, 0.4697], ["O", "2i", 0.3642, 0.611, 0.7049], ["Cl", "2i", 0.4689, 0.8016, 0.9886]], "relaxed_in": "r²SCAN+rVV10", "starting_structure": "a measured one from the Crystallography Open Database"}, "ground_state": {"method": "r²SCAN+rVV10", "program": "dft", "energy_above_hull_meV_per_atom": 276, "magnetic_order": "none"}, "notes_on_the_results": {"notes": ["Every transition is moved up by 0.93 eV, which makes the least direct gap 5.34 eV, as in HSE06. The band gap in HSE06 is 5.30 eV, and without phonons nothing is absorbed between the two.", "The transition across r²SCAN+rVV10's least direct gap, at a point near k = (0.44, 0.2, 0.03), is weak: its Kane energy 2|p|²/m is 0.02 eV, as a mean over polarisations. The first transition at that point whose mean Kane energy is 1 eV or more lies 0.20 eV higher.", "Some polarisation reaches 1 per μm at 5.36 eV, and at 6.31 eV all of them do, a spread of 0.95 eV. The first polarisation lies at 39° from b and the last at 30° from a, 86° apart.", "Up to 12 eV, the mean ε₂, smoothed by 0.1 eV, has peaks of 3.0 at 5.6 eV, 1.7 at 7.2 eV, 2.5 at 10.1 eV and 2.9 at 11.2 eV.", "The remaining notes are on the crystal's structure and ground state.", "Its volume ends 9% smaller than in the measured structure from which it began. The calculation leaves out thermal and zero-point expansion."]}, "run_times": {"this_property": ["HSE06 single point with band energies (54 atoms, 12 k-points, bands at 7 k-points): 30 s on 16 vCPUs (Intel Xeon).", "r²SCAN+rVV10 single point with independent-particle optics (54 atoms, 36 k-points, 212 bands, k·p interpolation between the k-points): 37 s on 16 vCPUs (Intel Xeon).", "r²SCAN+rVV10 single point with independent-particle optics (54 atoms, 36 k-points, 1 k-point for the optics, 79 empty bands): 32 s on 16 vCPUs (Intel Xeon).", "Together these used 26 vCPU-minutes."]}}